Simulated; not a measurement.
{"formula": "Cu2CdSnSe4", "space_group": "I-42m", "property": "point defect", "of": {"defect": "Sb on Sn's site"}, "method": {"name": "HSE06 supercell at one k-point, with the atoms held where r²SCAN left them after a search in PBEsol, and corrected for its size", "program": "VASP 6.6.1, with our DFT code for the band gap and the permittivities, our DFT code for the step to the valence-band top, and pydefect 0.10.1 for the correction", "known_error": "Twenty donors' levels were 0.13 eV from measured ones on average, but the eight deeper than 0.1 eV were 0.3 off and the worst 1.2; those tests had no host whose gap r²SCAN closes. Any check of this hybrid's levels against measurement, here or in the notes, used r²SCAN's step from the supercell's highest filled level to the valence-band top. None was repeated with the hybrid's own step, which is used here. That step is calculated in our DFT code, and is taken to be the same in VASP."}, "notes": ["Charges from +1 to −1 were calculated, in a supercell of 48 atoms whose images lie 10.9 Å apart. There, at one mean-value k-point, away from Γ, VASP relaxed eight defect structures with PBEsol, and then, with r²SCAN, the best at each charge that the defect held. A relaxation stops, often at its first step in the second functional, once it is predicted to gain under 4 meV more in the first or 8 meV in the second, and that gain is counted. One that runs out of steps may have up to 50 meV left. The size correction (after Kumagai and Oba) uses a static permittivity of 17.0 to 19.5 by axis, from our DFT code's perturbation theory with r²SCAN. That functional gives this crystal next to no gap, so the permittivity is a rough one, from a coarse k-mesh that avoids the points of high symmetry.", "Only the nearest neighbours are listed, so longer bonds may be left out.", "The values leave out spin–orbit coupling.", "The remaining notes are on the crystal's structure and ground state.", "r²SCAN puts Cu's and Ag's filled d levels too high, so such a compound's gap is typically 0.6 to 1.1 eV too narrow, and can close."], "caution": "Some of these results are doubtful; see the notes after them.", "values": {"host_band_gap_eV": 0.61, "stable_charges": [1, 0], "transition_levels": [{"charges": "+1/0", "above_valence_band_eV": 0.53, "below_conduction_band_eV": 0.08}]}, "structure": {"cell": {"a": 5.853, "c": 11.467}, "sites": [["Cu", "4d", 0, 0.5, 0.25], ["Cd", "2a", 0, 0, 0], ["Sn", "2b", 0, 0, 0.5], ["Se", "8i", 0.2441, 0.2441, 0.3595]], "relaxed_in": "r²SCAN", "starting_structure": "a measured one from the Crystallography Open Database"}, "ground_state": {"method": "r²SCAN", "program": "our DFT code", "energy_above_hull_meV_per_atom": 7, "magnetic_order": "none"}, "notes_on_the_results": {"notes": ["VASP then ran HSE06 on three of the defect's structures and on the perfect cell, with the atoms held. Those are the states that were stable in r²SCAN or might become so, and the hybrid hasn't tested any other charge. The valence-band top is the perfect cell's highest level, moved by HSE06's own step from its k-point to the true top, and the gap of 0.6 eV is HSE06's by our DFT code. The step from the perfect cell's highest filled level to the valence-band top is 0.17 eV, by two HSE06 runs in our DFT code on r²SCAN's structures: the perfect supercell at its one k-point, and the crystal's own cell on a k-mesh. Having only one k-point shifts that level, usually downwards through the exact exchange, and counting the step from it cancels that error.", "As the Fermi level rises through the gap, the defect's charge goes from +1 to 0. (+1/0) lies 0.53 eV above the valence-band top and 0.08 eV below the conduction-band bottom. No negative state was found to be stable in the gap (though the crossing (0/−1) lies only 0.36 eV inside the conduction band).", "Counting from the valence-band top, the study from r²SCAN's energies, in the same gap, has (+1/0) at 0.57 eV.", "At a charge of +1, it has 4 Se at 2.60 Å, where Sn had 4 Se at 2.58 Å. At a charge of 0, with one unpaired electron and 74% of the atoms' spin on four Se and one Sb, it has 4 Se at 2.67 Å, where Sn had 4 Se at 2.58 Å.", "Not every starting structure settled in the search for a distortion that traps an electron at a charge of +1, so a lower state at a charge of 0 may have been missed."]}, "run_times": {"this_property": ["Our DFT code, r²SCAN single point (8 atoms, 75 k-points): 9 s on 4 vCPUs (AMD EPYC).", "Our DFT code, HSE06 single point with band energies, 2 runs (8 atoms, 75 k-points): 44 s (bands at 2 k-points) and 60 s (bands at 3 k-points) on 16 vCPUs (AMD EPYC).", "Our DFT code, HSE06 single point (8 atoms, 75 k-points): 31 s on 16 vCPUs (AMD EPYC).", "Our DFT code, r²SCAN single point with band energies (8 atoms, 5×5×5 k-mesh, bands at 4 k-points): 32 s on 4 vCPUs (Intel Xeon).", "Our DFT code, r²SCAN DFPT permittivity and Born charges with their ground state (8 atoms, 75 k-points): 49 min on 4 vCPUs (Intel Xeon).", "Our DFT code, r²SCAN DFPT Γ-point phonons with their ground state (8 atoms, 75 k-points): 12 min on 16 vCPUs (AMD EPYC).", "pydefect, finite-size charge corrections, 10 runs: 2 to 3 s each on 4 vCPUs, summing to 24 s.", "Our DFT code, HSE06 single point of the perfect supercell for the step to the valence-band top (48 atoms, 1 k-point): 50 s on 16 vCPUs (Intel Xeon).", "Our DFT code, HSE06 single point with band edges for the step to the valence-band top (8 atoms, 125 k-points): 50 s on 16 vCPUs (Intel Xeon).", "Its runs, timed or not, include those on the perfect crystal, and the semilocal search for the defect's structures."]}}